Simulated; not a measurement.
{"formula": "PtS4F", "space_group": "P-1", "property": "band gap under pressure", "method": {"name": "r²SCAN+rVV10, from cells of slightly less and more volume with the shape and atoms relaxed, at 0 K", "program": "dft", "known_error": "In our tests of r²SCAN on nine mostly stiff crystals without moments, the gap's dE/d ln V was on average 1.0 eV from the measured one and its dE/dP 7 meV per GPa, though a soft crystal's error per GPa can be many times that."}, "notes": ["Its molecules, chains or layers are only weakly bound to one another, so the modulus, and any slope per GPa, is rough.", "The slopes leave out spin–orbit coupling, which can change them.", "The remaining notes are on the crystal's structure and ground state.", "In our tests on compounds of Rh, Ir, Pd, Pt or Au with oxygen or a halogen, the gap in r²SCAN+rVV10 was typically 30 to 50% narrower than HSE06's, which may itself be too wide."], "values": {"gap_slope_with_pressure_meV_per_GPa": -153, "gap_slope_with_log_volume_eV": 1.86, "least_direct_gap_slope_with_log_volume_eV": 1.92, "hydrostatic_bulk_modulus_GPa": 12.2}, "structure": {"cell": {"a": 5.409, "b": 5.529, "c": 9.307, "alpha": 106.23, "beta": 103.36, "gamma": 90.81}, "sites": [["Pt", "1a", 0, 0, 0], ["Pt", "1e", 0.5, 0.5, 0], ["S", "2i", 0.0752, 0.3518, 0.9261], ["S", "2i", 0.1735, 0.143, 0.5576], ["S", "2i", 0.3179, 0.1924, 0.3957], ["S", "2i", 0.3632, 0.851, 0.9258], ["F", "2i", 0.1702, 0.4228, 0.339]], "relaxed_in": "r²SCAN+rVV10", "starting_structure": "a calculated one from the Alexandria database"}, "ground_state": {"method": "r²SCAN+rVV10", "program": "dft", "energy_above_hull_meV_per_atom": 142, "band_gap_eV": 1.85, "band_gap_with_spin_orbit_eV": 1.83, "magnetic_order": "none"}, "notes_on_the_results": {"notes": ["With 2% less and more volume (steps of 0.02 in ln V), and the shape and atoms relaxed, the pressure changes by +0.26 and −0.22 GPa, which is a bulk modulus of 12.2 GPa. Each 1% of volume changes a by 0.04%, b by −0.01% and c by 0.58%, and the angles too.", "The r²SCAN+rVV10 gap changes by −37 meV when squeezed and by +37 meV when stretched, so dE/d ln V is 1.86 eV and dE/dP is −152.6 meV per GPa.", "The least direct gap changes by −41 meV when squeezed and by +36 meV when stretched, so its dE/d ln V is 1.92 eV and its dE/dP is −157.3 meV per GPa."]}, "run_times": {"this_property": ["r²SCAN+rVV10 relaxation in a fixed cell, 11 runs (12 atoms, 168 k-points): from 21 s (6 steps) to 53 s (8 steps) on 16 vCPUs, summing to 6.7 min.", "r²SCAN+rVV10 single point with band energies, 3 runs (12 atoms, bands at 98 k-points): from 7 s to 12 s (both of those: 48 k-points) on 16 vCPUs (Intel Xeon), summing to 27 s.", "Together these used 1.9 vCPU-hours."]}}